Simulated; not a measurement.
{"formula": "MgTiO3", "space_group": "R3c", "property": "point defect", "of": {"defect": "Co on Mg's site"}, "method": {"name": "r²SCAN supercell at one k-point, searched from several starting structures in PBEsol, relaxed in VASP, given its energies by single points in our DFT code, corrected for its size, and set against HSE06's band edges", "program": "VASP 6.6.1 for the supercells' structures, with our DFT code for their energies, our DFT code for the band edges and the permittivity, and pydefect 0.10.1 for the correction", "known_error": "Twenty-nine levels of Ti to Cu, nearly all in tetrahedral semiconductors, were 0.2 eV from measured ones on average, but both in gaps of over 3.5 eV were 0.8 too high; formation energies were 0.5 eV off for Schottky and Frenkel pairs, nearly all in halides, and a like calculation of neutral oxygen vacancies was 0.8 eV off. All those tests but the oxygen vacancies' had VASP's energies for the supercells, and not our DFT code's. The cells weren't relaxed again in our DFT code, which would usually change the energies only slightly. A capture's relaxation and emission peak are more sensitive to that."}, "notes": ["Charges from +3 to −1 were calculated, in a supercell of 80 atoms whose images lie 10.1 Å apart. There, at one mean-value k-point, away from Γ, VASP relaxed 21 defect structures with PBEsol, and then, with r²SCAN, the best at each charge that the defect held. A relaxation stops, often at its first step in the second functional, once it is predicted to gain under 4 meV more in the first or 8 meV in the second, and that gain is counted. One that runs out of steps may have up to 50 meV left. The size correction (after Kumagai and Oba) uses a static permittivity of 17 to 24 by axis.", "Where Co has a partly filled d or f shell, its levels are less sure, since r²SCAN misplaces such a shell.", "No charge more positive than +3 was calculated, though it may reach one, so a level may be missing, and the formation energy too high. Only the nearest neighbours are listed, so longer bonds may be left out. In such a compound of Ti, HSE06's gap may be too wide as well as too narrow, and the levels' depths err with it. The edges' error also passes into the formation energies of charged states, and of those with a shallow or localised carrier.", "The remaining notes are on the crystal's structure and ground state.", "In a wide-gap oxide of Ti, V, Nb, Ta, Mo or W, the gap in r²SCAN is typically 0 to 15% below the measured edge of absorption, by our tests."], "caution": "The crystal's structure or ground state is in some doubt; see the notes after the results.", "structure": {"cell": {"a": 5.069, "c": 13.74}, "sites": [["Mg", "6a", 0, 0, 0], ["Ti", "6a", 0, 0, 0.2141], ["O", "18b", 0.0426, 0.3465, 0.2735]], "relaxed_in": "r²SCAN", "starting_structure": "a calculated one from the Materials Cloud three-dimensional crystals database, as copied in the data set Massive Atomic Diversity"}, "values": {"host_band_gap_eV": 5.11, "stable_charges": [3, 2, 1, 0, -1], "further_charges_may_be_stable": true, "transition_levels": [{"charges": "+3/+2", "above_valence_band_eV": 0.86, "below_conduction_band_eV": 4.25}, {"charges": "+2/+1", "above_valence_band_eV": 1.51, "below_conduction_band_eV": 3.6}, {"charges": "+1/0", "above_valence_band_eV": 2.65, "below_conduction_band_eV": 2.46}, {"charges": "0/-1", "above_valence_band_eV": 4.12, "below_conduction_band_eV": 0.99}], "formation_energy_with_fermi_level_at_valence_band_top_eV": {"+3": -4.76, "+2": -3.9, "+1": -2.39, "0": 0.26, "-1": 4.39}, "formation_energy_with_fermi_level_in_mid_gap_eV": 0.17, "growth_for_these_energies": {"favours_the_defect": "most", "chemical_potentials_from_elements_at_0_K_eV": {"Co": 0.0, "Mg": -3.62}, "in_equilibrium_with": ["elemental Co", "solid MgTi₂O₅ from the Materials Project", "solid Co₃O₄ from the Materials Project"]}, "unpaired_electrons": {"+3": 2, "+2": 1, "+1": 0, "0": 3, "-1": 2}, "capture_of_a_carrier": {"charge_before": 2, "captures": "electron", "zero_phonon_line_eV": 3.6, "relaxation_energy_eV": 0.66, "mean_phonon_energy_meV": 77, "huang_rhys_factor": null, "classical_barrier_to_nonradiative_capture_eV": null, "emission_peak_if_radiative_eV": 2.94, "emission_width_at_300_K_eV": 0.56}}, "ground_state": {"method": "r²SCAN", "program": "our DFT code", "energy_above_hull_meV_per_atom": 21, "magnetic_order": "none"}, "notes_on_the_results": {"notes": ["Aligned by the mean electrostatic potential, HSE06's valence-band top lies 0.71 eV below r²SCAN's, and its conduction-band bottom 0.54 eV above r²SCAN's, whose gap is 3.86 eV with the supercell's settings. Unless it is said below, a deep level stays put while those edges move, so its depth changes by that edge's shift.", "The formation energies and levels are from single points in our DFT code with r²SCAN, at the same k-point, on the structures that VASP relaxed: the perfect cell's and the defect's at charges of +3, +2, +1, 0 and −1. The elements' energies are our DFT code's too, as the chemical potentials are. The structures, the spins, the orbitals that decide which states count and the relaxation that follows a capture are VASP's. So are r²SCAN's own gap and band edges above, and the energy by which the perfect crystal traps a carrier, which therefore compares only roughly with the energies here.", "At a charge of +1, it has 6 O at 1.93 to 1.98 Å, where Mg had 6 O at 2.05 to 2.14 Å. At a charge of 0, with three unpaired electrons and 90% of the atoms' spin on one Co, it has 6 O at 2.04 to 2.15 Å, where Mg had 6 O at 2.05 to 2.14 Å. At a charge of +2, with one unpaired electron and 87% of the atoms' spin on one Co, it has 6 O at 1.92 Å, where Mg had 6 O at 2.05 to 2.14 Å. At a charge of +3, with two unpaired electrons and 65% of the atoms' spin on one Co, it has 6 O at 1.83 to 1.92 Å, where Mg had 6 O at 2.05 to 2.14 Å. At a charge of −1, with two unpaired electrons and 82% of the atoms' spin on one Co, it has 6 O at 2.12 Å, where Mg had 6 O at 2.05 to 2.14 Å.", "These energies put the crystal 1 meV per atom above its competing phases of other formulas, which is within the functional's error, so it is taken as level with them, which narrows the chemical potentials' range or fixes them.", "At a charge of +2 the defect can capture an electron from the conduction-band bottom, which frees 3.60 eV. The atoms then move, by 0.9 amu^½ Å in mass-weighted distance, and give 0.66 eV to phonons, so the emission peaks at 2.94 eV. Of that relaxation, 0.31 eV is the correction for the cell's size, mostly for the ions' polarisation beyond it. The motion and its forces are only those within the cell. By the forces that set off that motion, the phonons' mean energy is 77 meV. That makes the band 0.53 eV wide at half its height in the cold, and 0.56 eV at 300 K. The classical barrier to capture and the Huang–Rhys factor are too sensitive to the small forces that were left on the initial structure to be given. Any error in HSE06's gap passes into these energies. Stiff modes rule the phonons' mean energy, so a Huang–Rhys factor made from it would be a lower bound. This isn't the light of a transition within Co's own d or f shells, which wasn't calculated. The electron is taken from its band's edge, though by this method it first traps itself in this crystal, by 0.50 eV, which would lower the zero-phonon line by as much. In our tests in GaN, this method's emission peaks were 0.15 to 0.9 eV too low.", "O₂ is taken as no richer than at 1000 K and 1 bar, and all else is at 0 K. With the Fermi level less than 2.39 eV above the valence-band top, or less than 0.72 eV below the conduction-band bottom, its energy is below zero, so it would form until it had pushed the Fermi level back.", "The remaining notes are on the crystal's structure and ground state.", "The crystal lies 21 meV per atom above another structure of this formula, a measured one (COD 9003758) in space group R-3."]}, "run_times": {"this_property": ["Our DFT code, r²SCAN single point, 7 runs: from 6 s (10 atoms, 108 k-points) to 2.5 min (80 atoms, 1 k-point, spin-polarised) on 4 vCPUs, summing to 11 min.", "Our DFT code, HSE06 single point with band energies (10 atoms, 4×4×4 k-mesh, bands at 4 k-points): 18 s on 16 vCPUs (AMD EPYC).", "Our DFT code, r²SCAN single point with band energies (10 atoms, 6×6×6 k-mesh, bands at 4 k-points): 10 s on 4 vCPUs (AMD EPYC).", "Our DFT code, r²SCAN DFPT Γ-point phonons, permittivity and Born charges with their ground state (10 atoms, 108 k-points, further k-points of its own for the field's response): 14 s on 16 vCPUs (AMD EPYC).", "pydefect, finite-size charge corrections, 26 runs: 1 to 4 s each on 4 vCPUs (AMD EPYC), summing to 69 s.", "Its runs, timed or not, include those on the perfect crystal, and any on an element, but not those behind its hull of competing phases."]}}